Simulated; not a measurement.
{"formula": "KNa2AuO2", "space_group": "Pnnm", "property": "relaxed structure and formation energy", "method": {"name": "r²SCAN", "program": "dft", "known_error": "On oxides and halides in our tests, it missed measured formation enthalpies by 0.07 eV per atom and volumes by 1% on average. Its competing phases and elements may have used any of our builds. Put on one zero, their energies agreed within 0.13 meV per atom in nine of ten, but about one magnetic run in fifty ended in another state."}, "notes": ["A learned potential took the relaxation's first steps, and DFT finished it. No distortion of lower symmetry was looked for, except any that an order of spins or orbitals brings, so the crystal may be unstable against one.", "The values with spin–orbit coupling rest on a further run, with no atom moved. All the others leave it out.", "The hull is built from a list of measured and predicted phases of these elements, in the same method. Most of those were relaxed by a learned potential and then loosely by DFT, which in a few left the potential's cell as it was.", "In our tests the cohesive energies of 22 transition metals missed by 0.4 eV per atom on average, and a compound carries its elements' errors in proportion.", "The formation energy is relative to bcc K, bcc Na, fcc Au and O₂ molecules.", "Our list of phases has no other structure of this formula, so none was compared.", "In our tests on compounds of Rh, Ir, Pd, Pt or Au with oxygen or a halogen, the gap in r²SCAN was typically 30 to 50% narrower than HSE06's, which may itself be too wide.", "With spin–orbit coupling a gap in r²SCAN is usually too narrow, so it needn't be nearer the real one than the gap without."], "structure": {"cell": {"a": 5.476, "b": 10.006, "c": 3.914}, "sites": [["K", "2a", 0, 0, 0], ["Na", "4g", 0.4104, 0.2304, 0], ["Au", "2c", 0, 0.5, 0], ["O", "4g", 0.249, 0.6477, 0]], "relaxed_in": "r²SCAN", "before_relaxation": {"source": "a measured one from the Crystallography Open Database", "space_group": "Pnnm", "cell": {"a": 5.472, "b": 10.256, "c": 4}, "sites": [["K", "2a", 0, 0, 0], ["Na", "4g", 0.3996, 0.2352, 0], ["Au", "2c", 0, 0.5, 0], ["O", "4g", 0.247, 0.6442, 0]]}}, "values": {"formation_energy_eV_per_atom": -1.211, "energy_above_hull_meV_per_atom": 0, "cohesive_energy_eV_per_atom": 3.23, "band_gap_eV": 2.57, "gap_is_direct": false, "least_direct_gap_eV": 2.61, "density_g_per_cm3": 4.86, "volume_Å3_per_atom": 17.87, "magnetic_order": "none", "formation_energy_with_spin_orbit_eV_per_atom": -1.211, "band_gap_with_spin_orbit_eV": 2.46, "least_direct_gap_with_spin_orbit_eV": 2.49, "dimensions_of_bonding": 3, "is_polar": false, "nearest_neighbours_Å": {"Au–O": 2.01, "Na–O": 2.23, "K–O": 2.81}, "neighbours": {"K": "4 O at 2.81 Å [KO₄ square]", "Na": "3 O (1 at 2.23 and 2 at 2.30 Å) [NaO₃ trigonal plane]", "Au": "2 O at 2.01 Å (180° apart)", "O": "1 Au at 2.01 Å, 3 Na (1 at 2.23 and 2 at 2.30 Å) and 2 K at 2.81 Å [OAuNa₃K₂ octahedron, angles 77 to 117°]"}, "shortest_distances_of_other_pairs_Å": {"Na–Au": 3.06, "K–Na": 3.22, "K–Au": 3.37, "Na–Na": 3.39, "K–K": 3.91, "Au–Au": 3.91}, "lowest_mixture_of_other_formulas": [{"formula": "Na3AuO2", "space_group": "P4_2/mnm", "share_of_atoms": 0.667, "formation_energy_eV_per_atom": -1.201, "structure_is_from": "the Materials Project"}, {"formula": "K3AuO2", "space_group": "P4_12_12", "share_of_atoms": 0.333, "formation_energy_eV_per_atom": -1.164, "structure_is_by_analogy": true}], "energy_above_that_mixture_meV_per_atom": -22}, "measured": ["Measured at an unlisted temperature: a = 5.472 Å, b = 10.256 Å and c = 4.000 Å (Wagner and Hoppe, Zeitschrift für anorganische und allgemeine Chemie, 1986; COD 1510201). The relaxed volume is 4.5% smaller. In the measured cell, the relaxed fractional coordinates put every atom within 0.08 Å of its measured place.", "Measured: volume 18.71 Å³/atom (diffraction)."], "notes_on_the_results": {"notes": ["Through its 3 O, Na shares corners with 6 Na (Na–O–Na 97 to 117°). That count leaves out K and Au.", "The relaxed crystal is itself among the listed phases, one from the Materials Project, and the Materials Project or the COD lists a sample in its space group.", "No moments survive from a start with parallel spins.", "The band gap is indirect, from the zone-boundary point k = (0.5, 0.5, 0) to a point near k = (0.17, 0, 0). The least direct gap lies at a point near k = (0.2, 0, 0). Here k is in the reciprocal axes of the conventional cell."]}, "run_times": {"relaxation_and_ground_state": ["r²SCAN single point, 3 runs (12 atoms): from 8 s (30 k-points) to 13 s (48 k-points, spin-polarised) on 4 vCPUs (AMD EPYC), summing to 32 s.", "r²SCAN relaxation (12 atoms, 48 k-points, 6 steps): 14 s on 4 vCPUs (AMD EPYC).", "r²SCAN single point with band energies (12 atoms, 48 k-points, bands at 84 k-points): 8 s on 16 vCPUs (AMD EPYC).", "r²SCAN single point with band energies (12 atoms, 48 k-points, bands at 27 k-points): 14 s on 4 vCPUs (AMD EPYC).", "r²SCAN+SOC single point with band energies, 2 runs (12 atoms, 30 k-points): 5 s (bands at 16 k-points) and 10 s (with a search for the band edges over many further k-points) on 16 vCPUs (AMD EPYC).", "Together these used 10 vCPU-minutes."]}}